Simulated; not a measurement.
{"formula": "Ni3GeS4", "space_group": "C2", "property": "effective masses", "method": {"name": "r²SCAN without spin–orbit coupling or phonons, as the bare bands' conductivity masses, averaged over each edge's carriers at 300 K", "program": "The DFT code and BoltzTraP2 26.3.1", "known_error": "We have no test on magnets, whose masses depend strongly on the functional."}, "notes": ["A carrier's mass is the harmonic mean over directions.", "The distance to the next band is the least at one k-point, among the states within 0.1 eV of the edge.", "The moments are held in their order, which a real crystal may have lost at 300 K. Another order, even of nearly the same energy, can halve or double a heavy mass.", "The remaining notes are on the crystal's structure and ground state.", "r²SCAN's large moments can open a gap in a chalcogenide or pnictide of Fe, Co or Ni that is really a metal, as FeSe is, though a real gap may also be over twice as wide.", "r²SCAN can choose the wrong magnetic order, or give one to a crystal that really has none."], "caution": "Some of these results are doubtful; see the notes after them.", "values": {"electron_mass_mₑ": 2.5, "electron_masses_by_direction_mₑ": {"at 12° from [10−1]": 1.7, "along b": 2.4, "at 31° from the normal to the ab plane": 5.1}, "electron_density_of_states_mass_mₑ": 4.1, "effective_density_of_conduction_states_at_300_K_per_cm3": 2.1e+20, "distance_to_the_next_conduction_band_of_its_spin_eV": 0.09, "hole_mass_mₑ": 1.2, "hole_masses_by_direction_mₑ": {"at 27° from [101]": 0.86, "along b": 1.1, "at 17° from [10−1]": 2.2}, "hole_density_of_states_mass_mₑ": 1.5, "effective_density_of_valence_states_at_300_K_per_cm3": 4.6e+19, "distance_to_the_next_valence_band_of_its_spin_eV": 0.05}, "structure": {"cell": {"a": 11.519, "b": 5.032, "c": 5.165, "beta": 114.03}, "sites": [["Ni", "2a", 0, 0, 0], ["Ni", "4c", 0.2476, 0.4577, 0.2177], ["Ge", "2b", 0, 0.4581, 0.5], ["S", "4c", 0.1174, 0.7131, 0.8791], ["S", "4c", 0.1372, 0.2006, 0.3948]], "relaxed_in": "r²SCAN", "starting_structure": "a calculated one from the Open Quantum Materials Database"}, "ground_state": {"method": "r²SCAN", "program": "dft", "energy_above_hull_meV_per_atom": 54, "magnetic_order": "antiferromagnetic"}, "notes_on_the_results": {"notes": ["The gap of these bands, 0.13 eV, is well under HSE06's, 1.01, but HSE06 can overstate the gaps of such compounds, so either may be the nearer.", "The real crystal may be a metal, without these band edges.", "The magnetic cell is twice as large as the crystal's primitive cell. That folds the bands, so the next band can be the same one, brought from another wavevector.", "The remaining notes are on the crystal's structure and ground state.", "The crystal's relaxation began in space group I-42m with 8 atoms in the primitive cell, and didn't keep that symmetry.", "Against the structure on which the magnetic orders were first compared, the lowest one's relaxation strains the crystal by up to 2.9% and shifts atoms by up to 0.19 Å."]}, "run_times": {"this_property": ["r²SCAN single point with band energies, 7 runs (16 atoms, 500 k-points, spin-polarised): from 23 s (bands at 1 k-point) to 4.7 min (bands at 320 k-points) on 16 vCPUs, summing to 14 min.", "BoltzTraP2, band interpolation and Boltzmann transport (16 atoms, 16 bands, 617 irreducible k-points): 41 s on 4 vCPUs (AMD EPYC).", "Together these used 3.9 vCPU-hours."]}}